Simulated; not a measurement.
{"formula": "Cu3Mn2F12·12H2O", "space_group": "P-1", "property": "orbital make-up of the electronic states", "method": {"name": "r²SCAN+U (U = 3 eV on Cu and 1.7 eV on Mn), with Löwdin's projections of the states", "program": "our DFT code", "known_error": "In our tests on eleven compounds of Cr to Ni, VASP's U, which acts on other orbitals than our DFT code's, gave the d states 1 to 9 points more of the valence edge, in one made the lowest empty state another band's, and moved the d states' centre up by up to 0.4 eV and the anion's p down by up to 0.6 in the five where those were compared, while another choice of orbitals often changes a share by 10 to 60% of itself."}, "notes": ["Our DFT code projects the states on free atoms' orbitals, made orthogonal by Löwdin's method, and our own script averages over energy, so counts and shares are approximate.", "A shell's centre is the mean energy of the middle 80% of its filled states, over all its element's atoms, and its marks are the means around their 10% and 90% points. Its count includes its share of the bonds, so a formally empty shell has one too.", "What a shell has below the lowest energy that is counted, as in the 2s bands of N, O and F, is left out, so its count can be short.", "Energies are from the valence-band top, and states are counted down to −12 eV. A shell may have gaps between its marks, so its centre is a mean and needn't be a level. Weight in a distant band can pull a mark far out, and the centre too.", "The U lowers the filled states of the shell that it acts on and raises the empty ones, so these figures depend on its size.", "The shares of the highest filled and the lowest empty state are means over any states that are degenerate with them. Those within 0.3 eV can differ, since a flatter band nearby can outweigh that state.", "The rest of the states lies in shells that aren't named, such as most elements' outer s, or in no orbital, as between the atoms. Most metals' empty p shells aren't projected on, so their neighbours' counts and shares take in part of that weight.", "The remaining notes are on the crystal's structure and ground state.", "In our tests on ten oxides and oxychlorides of divalent Cu, the gap in r²SCAN with a U missed measured ones by 0.4 eV on average, and was from 1.0 too narrow to 0.4 too wide.", "r²SCAN+U can choose the wrong magnetic order, or give one to a crystal that really has none.", "Where Cu is beyond divalent, the gap and the moments can be false: r²SCAN with a U gave both to LaCuO₃, whose films are paramagnetic metals (Wang et al., arXiv:2504.07369, 2025)."], "caution": "The crystal's structure or ground state is in some doubt; see the notes after the results.", "structure": {"cell": {"a": 7.49, "b": 7.492, "c": 8.068, "alpha": 89.55, "beta": 87.94, "gamma": 87.23}, "sites": [["Cu", "1a", 0, 0, 0], ["Cu", "1e", 0.5, 0.5, 0], ["Cu", "1f", 0.5, 0, 0.5], ["Mn", "1d", 0.5, 0, 0], ["Mn", "1g", 0, 0.5, 0.5], ["O", "2i", 0.0273, 0.24, 0.0983], ["O", "2i", 0.0754, 0.0956, 0.7833], ["O", "2i", 0.2483, 0.9626, 0.4497], ["O", "2i", 0.2538, 0.5087, 0.9108], ["O", "2i", 0.4255, 0.596, 0.2158], ["O", "2i", 0.4804, 0.2453, 0.4149], ["H", "2i", 0.0163, 0.2103, 0.754], ["H", "2i", 0.026, 0.2342, 0.2231], ["H", "2i", 0.1395, 0.2907, 0.0626], ["H", "2i", 0.2067, 0.1074, 0.7719], ["H", "2i", 0.167, 0.0682, 0.4358], ["H", "2i", 0.1787, 0.8784, 0.5153], ["H", "2i", 0.1691, 0.6105, 0.9322], ["H", "2i", 0.2555, 0.492, 0.7901], ["H", "2i", 0.2966, 0.6035, 0.2444], ["H", "2i", 0.3955, 0.3289, 0.4726], ["H", "2i", 0.4522, 0.2477, 0.2968], ["H", "2i", 0.4717, 0.7163, 0.2303], ["F", "2i", 0.0109, 0.2359, 0.4088], ["F", "2i", 0.088, 0.5867, 0.2939], ["F", "2i", 0.2284, 0.4586, 0.5766], ["F", "2i", 0.282, 0.9047, 0.0333], ["F", "2i", 0.4121, 0.2207, 0.0987], ["F", "2i", 0.4195, 0.1035, 0.7664]], "relaxed_in": "r²SCAN+U (U = 3 eV on Cu and 1.7 eV on Mn)", "starting_structure": "a measured one from the Crystallography Open Database"}, "values": {"filled_shells": {"Cu 3d": {"electrons_per_atom": 9.2, "centre_eV": -3.49, "lower_mark_eV": -5.9, "upper_mark_eV": -1.6}, "Mn 3d": {"electrons_per_atom": 4.8, "centre_eV": -3.62, "lower_mark_eV": -5.8, "upper_mark_eV": -0.8}, "O 2p": {"electrons_per_atom": 5.0, "centre_eV": -4.84, "lower_mark_eV": -8.2, "upper_mark_eV": -1.9}, "H 1s": {"electrons_per_atom": 0.3, "centre_eV": -7.69, "lower_mark_eV": -8.5, "upper_mark_eV": -4.9}, "F 2p": {"electrons_per_atom": 5.7, "centre_eV": -3.62, "lower_mark_eV": -5.5, "upper_mark_eV": -2.2}}, "shares_within_0.3_eV_of_the_valence_band_top_percent": {"Mn 3d": 49, "F 2p": 43, "Cu 3d": 3, "O 2p": 2, "the rest": 2}, "shares_within_0.3_eV_of_the_conduction_band_bottom_percent": {"Mn 3d": 41, "Cu 3d": 27, "F 2p": 20, "O 2p": 8, "the rest": 4}, "shares_of_the_highest_filled_state_percent": {"F 2p": 43, "Mn 3d": 42, "Cu 3d": 10, "O 2p": 3, "the rest": 2}, "shares_of_the_lowest_empty_state_percent": {"Mn 3d": 63, "F 2p": 30, "Cu 3d": 1, "O 2p": 1, "H 1s": 1, "the rest": 4}, "other_spins_edge_below_the_valence_band_top_eV": 0.95, "other_spins_edge_above_the_conduction_band_bottom_eV": 2.05, "top_and_bottom_have_opposite_spins": false}, "ground_state": {"method": "r²SCAN+U", "program": "our DFT code", "energy_above_hull_meV_per_atom": 0, "magnetic_order": "ferrimagnetic", "kind_of_order_is_decided_in_this_method": false}, "notes_on_the_results": {"notes": ["The remaining notes are on the crystal's structure and ground state.", "The magnetic order is undecided, since the lowest states are too close to rank with confidence.", "The gap depends on the order: in r²SCAN+U and on the same k-points, another state, with opposed spins and no net moment, has a gap that is 0.13 eV wider.", "The electrons with a U may settle in several states, and this is the lowest that a search found in this cell."]}, "run_times": {"this_property": ["Our DFT code, r²SCAN+U single point with density of states (53 atoms, 48 k-points, 448-point k-mesh for the density of states, spin-polarised): 5.4 min on 16 vCPUs (AMD EPYC)."]}}